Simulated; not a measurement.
{"formula": "Co7Pd", "space_group": "P-6m2", "property": "magnetic moments under pressure", "method": {"name": "r²SCAN, from cells of slightly less and more volume with the shape and atoms relaxed, at 0 K", "program": "dft", "known_error": "In our tests of r²SCAN on three strongly magnetic metals, the net moment's fall with pressure was within 12% of the measured one in two of them, but three times too small in YFe₂, and in 29 crystals whose d ln m/d ln V was 1 or more, another meta-GGA found no magnetic order in half, and typically differed by a factor of two in the rest."}, "notes": ["The remaining notes are on the crystal's structure and ground state.", "r²SCAN puts the magnetic metals Cr, Fe and Co too low in energy beside many of their compounds, so one that has been made can seem unstable, most of all where that element is among its competing phases.", "r²SCAN can give a metal moments that are too large, or that the real one lacks, and can choose the wrong order."], "caution": "Some of these results are doubtful; see the notes after them.", "structure": {"cell": {"a": 5.061, "c": 4.07}, "sites": [["Co", "1a", 0, 0, 0], ["Co", "3j", 0.5062, 0.4938, 0], ["Co", "3k", 0.8331, 0.1669, 0.5], ["Pd", "1d", "1/3", "2/3", 0.5]], "relaxed_in": "r²SCAN", "starting_structure": "a calculated one from the Alexandria database"}, "values": {"log_moment_slope_with_log_volume": 0.43, "hydrostatic_bulk_modulus_GPa": 218}, "ground_state": {"method": "r²SCAN", "program": "dft", "energy_above_hull_meV_per_atom": 60, "magnetic_order": "ferromagnetic"}, "notes_on_the_results": {"notes": ["With 2% less and more volume (steps of 0.02 in ln V), and the shape and atoms relaxed, in the same magnetic order, the pressure changes by +4.58 and −4.13 GPa, which is a bulk modulus of 218 GPa. Each 1% of volume changes a by 0.33% and c by 0.34%.", "The integral of the spin density's size, which is 1.93 μB per atom, changes by −0.86% when squeezed and by +0.87% when stretched, so d ln m/d ln V is 0.43. The net moment changes by −0.084 and +0.091 μB per formula unit.", "Its elastic constants didn't settle whether the structure is mechanically stable, and these results are for it with its symmetry kept."]}, "run_times": {"this_property": ["r²SCAN relaxation in a fixed cell, 5 runs (8 atoms, 1,200 k-points, spin-polarised): from 27 s to 36 s (both of those: 3 steps) on 16 vCPUs (AMD EPYC), summing to 2.5 min."]}}